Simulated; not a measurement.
{"formula": "Ca5MgTe6", "space_group": "C2/m", "property": "phonon spectrum", "method": {"name": "harmonic phonons by finite displacements in r²SCAN+rVV10", "program": "The DFT code for the forces and phonopy 4.13 for the interpolation, with our own scripts for the force constants and sums", "known_error": "In our tests of r²SCAN on insulators without moments, the highest optical frequency at Γ, without any longitudinal shift, was typically 1.3% from the measured one (91 crystals) and the entropy at 298 K 1.2% (62), with nine in ten within about 6 and 4%, but one soft polar mode was 30% too low."}, "notes": ["The force constants are from frozen waves at 6 distinct wavevectors, on a superlattice that is at least 15 Å across.", "The LO–TO splitting is from Born charges and ε∞ found by perturbation theory with r²SCAN.", "The optical frequencies at Γ are without the shift of the longitudinal modes.", "The sums over the modes are given whether or not the crystal survives to each temperature, and leave out anharmonicity and thermal expansion.", "An instability between the calculated wavevectors could be missed, as could a weak one to a uniform strain.", "The Debye temperature is that of a Debye spectrum with the same mean frequency, and can lie far from the usual one, which rests on the sound waves.", "The dispersion's lines are in the reciprocal axes of the conventional cell, and run from Γ up to the wave that doubles the primitive cell. A point with * is interpolated, which is least sure for the lowest branches, and can make a real mode imaginary. At ζ = 0 the longitudinal modes have their shift for that direction.", "Wavevectors q are in the reciprocal axes of the conventional cell. After ≡ comes the shortest equivalent one.", "The values leave out spin–orbit coupling.", "The remaining notes are on the crystal's structure and ground state.", "The gap in r²SCAN+rVV10 is typically 20 to 30% too narrow, by our tests.", "With spin–orbit coupling a gap in r²SCAN+rVV10 is usually too narrow, so it needn't be nearer the real one than the gap without."], "values": {"has_imaginary_modes": false, "highest_frequency_cm-1": 235, "optical_frequencies_at_gamma_cm-1": [70, 72, 76, 77, 82, 83, 84, 86, 86, 93, 100, 105, 106, 108, 119, 131, 135, 139, 140, 150, 150, 160, 164, 165, 169, 174, 179, 186, 187, 189, 191, 192, 234], "highest_longitudinal_frequency_at_gamma_cm-1": 235, "frequencies_at_zone_boundary_cm-1": {"q = (1, 0, 0) ≡ (0, 1, 0)": [50, 50, 57, 57, 60, 71, 71, 82, 82, 83, 84, 86, 90, 90, 91, 101, 108, 118, 133, 136, 140, 142, 148, 151, 160, 164, 168, 171, 178, 178, 186, 190, 192, 215, 221, 234], "q = (1/2, 1/2, 0)": [51, 53, 59, 66, 70, 73, 74, 75, 81, 89, 90, 92, 93, 95, 95, 98, 98, 102, 136, 138, 140, 142, 158, 159, 164, 168, 169, 171, 171, 178, 188, 188, 197, 197, 215, 216], "q = (0, 0, 1/2)": [53, 54, 60, 60, 76, 77, 79, 79, 80, 82, 84, 84, 85, 86, 99, 102, 106, 108, 136, 136, 139, 144, 154, 158, 162, 166, 168, 171, 175, 179, 184, 189, 193, 194, 230, 234], "q = (1/2, 1/2, 1/2)": [54, 57, 57, 58, 63, 64, 65, 67, 76, 82, 82, 88, 92, 101, 102, 103, 107, 118, 134, 135, 139, 142, 149, 153, 161, 163, 164, 172, 180, 181, 182, 189, 193, 205, 208, 235], "q = (1, 0, 1/2) ≡ (0, 1, 1/2)": [57, 58, 61, 61, 66, 70, 72, 75, 78, 78, 87, 90, 93, 96, 99, 103, 109, 109, 138, 139, 141, 143, 155, 156, 165, 167, 169, 171, 173, 174, 190, 193, 197, 200, 201, 202]}, "dispersion_cm-1": {"(ζ, 0, 0)": {"ζ = 0": [0, 0, 0, 70, 72, 76, 77, 82, 83, 84, 86, 86, 93, 100, 105, 106, 108, 119, 133, 139, 140, 143, 150, 150, 162, 164, 169, 173, 174, 185, 187, 188, 191, 192, 231, 234], "ζ = 1/2*": [55, 57, 59, 61, 69, 73, 76, 78, 78, 81, 84, 85, 89, 95, 99, 103, 107, 109, 136, 139, 140, 142, 154, 157, 165, 165, 169, 170, 176, 178, 183, 191, 194, 201, 201, 229], "ζ = 1": [50, 50, 57, 57, 60, 71, 71, 82, 82, 83, 84, 86, 90, 90, 91, 101, 108, 118, 133, 136, 140, 142, 148, 151, 160, 164, 168, 171, 178, 178, 186, 190, 192, 215, 221, 234]}, "(0, ζ, 0)": {"ζ = 0": [0, 0, 0, 70, 72, 76, 77, 82, 83, 84, 86, 86, 93, 100, 105, 107, 108, 119, 131, 135, 140, 143, 150, 159, 160, 164, 165, 169, 179, 185, 187, 189, 191, 192, 231, 234], "ζ = 1/2*": [26, 34, 48, 64, 67, 73, 75, 76, 77, 78, 81, 92, 92, 95, 100, 110, 111, 113, 133, 135, 138, 146, 148, 155, 159, 163, 168, 170, 177, 180, 182, 186, 204, 216, 221, 227], "ζ = 1": [50, 50, 57, 57, 60, 71, 71, 82, 82, 83, 84, 86, 90, 90, 91, 101, 108, 118, 133, 136, 140, 142, 148, 151, 160, 164, 168, 171, 178, 178, 186, 190, 192, 215, 221, 234]}, "(0, 0, ζ)": {"ζ = 0": [0, 0, 0, 70, 72, 76, 77, 82, 83, 84, 86, 86, 93, 100, 105, 106, 108, 119, 133, 139, 140, 144, 150, 150, 162, 164, 169, 174, 175, 185, 186, 187, 191, 192, 230, 235], "ζ = 1/4*": [30, 30, 45, 69, 70, 77, 78, 79, 80, 84, 85, 87, 87, 99, 102, 104, 108, 110, 136, 138, 139, 142, 151, 155, 162, 164, 172, 173, 174, 181, 183, 189, 190, 195, 230, 235], "ζ = 1/2": [53, 54, 60, 60, 76, 77, 79, 79, 80, 82, 84, 84, 85, 86, 99, 102, 106, 108, 136, 136, 139, 144, 154, 158, 162, 166, 168, 171, 175, 179, 184, 189, 193, 194, 230, 234]}}, "density_of_states": {"bin_width_cm-1": 20, "percent_of_modes": [0, 1, 6, 17, 16, 9, 8, 9, 16, 9, 5, 3]}, "mean_frequency_cm-1": 126, "mean_frequency_by_element_cm-1": {"Ca": 162, "Mg": 146, "Te": 93}, "debye_temperature_of_the_mean_frequency_K": 242, "widest_gap_cm-1": 12, "branch_groups": [{"branches": 18, "range_cm-1": [0, 119], "kinetic_energy_percent": {"Te": 87, "Ca": 12}}, {"branches": 18, "range_cm-1": [131, 235], "kinetic_energy_percent": {"Ca": 72, "Mg": 15, "Te": 13}}], "zero_point_energy_meV_per_atom": 23.4, "vibrational_free_energy_meV_per_atom": {"50 K": 23, "100 K": 17, "200 K": -8, "298 K": -44, "600 K": -200, "1000 K": -466}, "vibrational_entropy_J_per_K_mol_atoms": {"50 K": 5.7, "100 K": 16.0, "200 K": 30.7, "298 K": 40.2, "600 K": 57.3, "1000 K": 69.9}, "isochoric_heat_capacity_J_per_K_mol_atoms": {"50 K": 10.5, "100 K": 18.8, "200 K": 23.1, "298 K": 24.1, "600 K": 24.7, "1000 K": 24.9}, "isochoric_specific_heat_at_298_K_J_per_g_K": 0.292, "mean_on_site_force_constant_N_per_m": {"Ca": 66, "Mg": 32, "Te": 74}, "rms_displacement_along_one_axis_at_298_K_Å": {"Ca": 0.11, "Mg": 0.14, "Te": 0.102}, "rms_displacement_along_one_axis_at_0_K_Å": {"Ca": 0.055, "Mg": 0.072, "Te": 0.04}, "rms_displacement_by_axis_at_298_K_Å": {"Ca": {"a": 0.11, "b": 0.109, "c": 0.11}, "Mg": {"a": 0.14, "b": 0.139, "c": 0.141}, "Te": {"a": 0.102, "b": 0.101, "c": 0.102}}}, "structure": {"cell": {"a": 7.693, "b": 13.328, "c": 7.691, "beta": 109.49}, "sites": [["Ca", "2a", 0, 0, 0], ["Ca", "4g", 0, 0.3307, 0], ["Ca", "4h", 0, 0.166, 0.5], ["Mg", "2d", 0, 0.5, 0.5], ["Te", "4i", 0.2592, 0, 0.7438], ["Te", "8j", 0.2425, 0.3384, 0.7435]], "relaxed_in": "r²SCAN+rVV10", "starting_structure": "a calculated one from the Alexandria database"}, "ground_state": {"method": "r²SCAN+rVV10", "program": "dft", "energy_above_hull_meV_per_atom": 21, "magnetic_order": "none"}, "notes_on_the_results": {"notes": ["The zone's boundary is listed only where a wave doubles the cell. The softest mode there has 77% of its kinetic energy on Te and 23% on Ca."]}, "run_times": {"this_property": ["r²SCAN+rVV10 single point (12 atoms, 4×4×4 k-mesh): 19 s on 4 vCPUs (AMD EPYC).", "r²SCAN+rVV10 single point, 99 runs: from 10 s (12 atoms, 4×4×4 k-mesh) to 44 s (24 atoms, 32 k-points) on 16 vCPUs, summing to 32 min.", "r²SCAN DFPT permittivity and Born charges with their ground state (12 atoms, 36 k-points, further k-points of its own for the field's response): 39 s on 16 vCPUs (AMD EPYC).", "phonopy, phonon spectrum and thermal properties from given force constants (12 atoms): 4 s on 4 vCPUs (AMD EPYC).", "phonopy, phonon density of states from given force constants (12 atoms): 3 s on 4 vCPUs (AMD EPYC).", "phonopy, phonon dispersion from given force constants (12 atoms): 1 s on 4 vCPUs (AMD EPYC).", "Together these used 8.9 vCPU-hours."]}}